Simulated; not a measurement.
{"material": "amorphous SiO₂/largely crystalline HfO₂ with an oxide layer of Ag", "family": "dipole layers between amorphous silica and largely crystalline hafnia", "design": {"dopant": "Ag", "codopant": null, "share": 50}, "added_cations_1e14_per_cm2": {"Ag": 7.26}, "method": "Learned potentials made this structure. NEP89 quenched the two films, and PET-MAD relaxed them, and then, with every mass set to 25 u, melted the middle of the stack at 5000 K, held it at 3200 K for 4.5 ps, cooled it to 1400 K in 9 ps and then to 100 K, and relaxed it. r²SCAN at 500 eV (PAW, Γ point, dipole correction) then relaxed it for up to 12 steps, towards 0.12 eV/Å. Atoms tagged 0 stayed where the potentials put them, and those tagged 2 moved as one body. The undoped stacks' and crystalline oxides' values were calculated beforehand in the DFT code, with the same PAW files. A threshold shift is the vacuum step of a blank, which is the same stack with a layer of HfO₂, less this stack's.", "check_against_measurements": "This method missed its check: for six elements, differences between mean shifts were 0.32 V off, where 0.25 was allowed and predicting no change gives 0.44. That supports a large change's direction, and not its size. The other quantities are unchecked. No measured shift was compared for Ag.", "limits": "There is no silicon channel, gate metal or fixed charge, and the layer was put at the interface by hand. The potentials have no explicit long-range electrostatics. PET-MAD's energies favour large dipoles more than r²SCAN's do, so it probably exaggerates differences between layers. The slab's free faces can set its gap. The melt's height is fixed by an assumed volume for each oxide, which the added thickness mostly repeats.", "note": "This is one small glass. Its step scatters from glass to glass by 0.6 to 1.2 V, depending on the layer, so only the mean of many is a prediction. A state's shares are as the DFT code divides it among the atoms, and another division would give other shares.", "zero_of_the_shifts": "The blank only adds HfO₂ to HfO₂, which should shift nothing, yet its vacuum step lies 0.26 ± 0.05 V from that of the stack with no layer, for an unknown cause. So the zero of these shifts is unsure by about that much, and those from the blank were mostly more negative than the measured ones.", "threshold_shift_of_all_cells_V": {"mean": -0.943, "standard_error": 0.082, "cells": 121, "mean_from_the_stack_with_no_layer": -0.669}, "r2SCAN": {"vacuum_step_hafnia_less_silica_eV": 0.686, "slab_gap_eV": 1.671, "highest_filled_state_shares": {"Si": 0.01, "O": 0.52, "Hf": 0.02, "Ag": 0.45}, "lowest_empty_state_shares": {"Si": 0.05, "O": 0.41, "Hf": 0.0, "Ag": 0.54}, "threshold_shift_V": -2.661, "largest_force_left_eV_per_angstrom": 0.079, "dopants": {"Ag": {"effective_coordination_number": 2.64, "oxygen_bond_angstrom": 2.261, "share_of_its_oxygens_on_Si": 0.53, "share_of_its_oxygens_on_Hf": 0.59}}, "Si_O_Si_bridges": 45, "oxygens_on_one_Si": 6, "O_O_bonds": 0}, "structure_from_the_learned_potentials": {"cell_angstrom": [10.5, 10.5, 29.0], "elements": "Si Si O O O Si O Si Si O O Si O O Si O O O O O O Si O O Si Si Si Si O O O Si O O O O Si O Si O O O O O Si O O O Si O O Si O Si O O Si O O O Si O Si O O O O O Si O Si O O O O Hf O Hf O Hf O O Hf O Hf Hf O O Hf O O O Hf O Hf O Hf O O O Hf O Hf O Hf Hf O Hf O O O O O O O O O O O O Hf O O O O Hf Hf O O Hf O O O Hf Hf Hf O Hf O O Hf O O O O Ag Ag Ag Ag Ag Ag O O Ag Ag O", "tags": "011011000100011110110110101111011001110111111100100100111010000011000100212111112222122221121212211111221112212111212121221212121222212221112211111111111111", "positions_angstrom": [[5.265, 9.789, 6.526], [7.563, 5.762, 9.599], [1.536, 5.832, 13.907], [4.364, 3.748, 6.931], [8.718, 5.407, 10.687], [1.901, 4.258, 14.28], [2.082, 4.79, 7.582], [4.171, 7.804, 8.54], [0.012, 1.104, 7.253], [3.365, 9.683, 12.257], [4.382, 6.175, 8.259], [0.307, 8.926, 6.262], [2.952, 1.602, 7.736], [9.707, 1.37, 13.468], [9.484, 8.464, 11.66], [9.806, 3.348, 11.706], [6.888, 6.305, 13.329], [5.263, 8.869, 7.904], [6.928, 1.352, 14.347], [10.123, 9.901, 11.972], [6.665, 4.502, 9.052], [3.803, 8.246, 11.654], [1.77, 2.921, 9.483], [0.81, 10.486, 6.365], [0.39, 0.303, 13.099], [8.231, 9.89, 6.499], [1.258, 6.467, 12.437], [6.724, 7.275, 12.074], [3.076, 3.88, 13.174], [1.567, 1.132, 12.326], [0.596, 0.721, 8.751], [6.766, 2.932, 14.505], [8.298, 3.522, 14.055], [3.448, 6.298, 5.89], [4.139, 8.991, 5.6], [7.92, 8.438, 12.131], [3.002, 0.676, 11.77], [7.17, 2.361, 10.665], [2.056, 1.378, 9.069], [2.641, 7.219, 12.071], [9.439, 8.28, 10.047], [0.359, 2.206, 17.678], [6.639, 6.749, 10.516], [5.703, 3.499, 13.412], [10.11, 4.585, 10.691], [4.158, 1.682, 12.243], [1.498, 8.148, 5.471], [10.365, 4.466, 9.058], [9.651, 2.99, 13.301], [6.758, 9.815, 5.84], [2.825, 8.132, 7.681], [6.04, 3.289, 10.0], [8.307, 6.558, 8.351], [2.994, 7.885, 6.074], [3.949, 8.183, 10.06], [2.896, 0.569, 10.154], [4.428, 3.283, 12.489], [8.932, 0.849, 6.89], [10.44, 7.418, 12.439], [9.318, 9.075, 5.572], [3.603, 5.219, 7.151], [0.397, 2.699, 7.143], [4.455, 2.186, 7.538], [5.073, 0.924, 6.701], [4.893, 3.877, 11.027], [0.901, 5.36, 11.303], [5.297, 2.321, 8.937], [10.45, 8.149, 7.68], [1.056, 3.74, 8.251], [5.274, 8.028, 12.267], [9.045, 8.014, 8.509], [8.076, 9.159, 7.932], [2.142, 5.768, 23.47], [3.721, 7.42, 17.846], [9.137, 5.768, 23.466], [9.111, 8.624, 18.287], [4.974, 8.74, 16.035], [3.894, 6.022, 19.393], [9.106, 7.172, 19.678], [7.396, 0.807, 19.366], [9.13, 2.958, 23.526], [2.136, 0.517, 23.476], [0.388, 1.809, 23.104], [0.392, 0.556, 21.52], [9.181, 3.391, 18.286], [9.144, 9.647, 22.006], [9.142, 0.519, 23.477], [0.388, 3.282, 21.718], [3.889, 7.058, 23.102], [0.366, 7.475, 17.867], [5.616, 7.198, 19.529], [5.639, 8.207, 23.529], [7.357, 6.059, 19.368], [5.635, 0.517, 23.462], [5.594, 8.677, 18.089], [7.397, 0.55, 21.52], [2.14, 4.395, 21.998], [9.143, 4.649, 19.89], [7.526, 2.214, 17.871], [2.131, 1.971, 19.47], [5.704, 3.362, 17.971], [5.628, 9.913, 19.794], [9.135, 4.393, 22.0], [7.375, 5.804, 21.52], [0.384, 6.034, 19.383], [3.894, 0.883, 19.339], [9.214, 1.932, 19.703], [5.632, 4.397, 22.002], [2.142, 2.96, 23.527], [7.407, 9.918, 17.885], [2.139, 8.21, 23.528], [0.356, 9.929, 17.915], [2.067, 9.928, 19.903], [5.661, 1.936, 19.516], [7.394, 8.528, 21.717], [7.567, 4.742, 17.85], [5.634, 5.765, 23.48], [9.129, 9.891, 19.865], [3.877, 0.548, 21.515], [2.183, 4.644, 19.737], [5.64, 9.639, 21.999], [5.632, 2.958, 23.527], [2.11, 7.184, 19.757], [3.89, 8.524, 21.709], [3.748, 9.934, 17.966], [3.884, 1.808, 23.096], [2.202, 3.479, 17.945], [3.886, 3.272, 21.701], [5.695, 4.647, 19.773], [7.388, 7.057, 23.104], [0.392, 8.528, 21.707], [0.394, 5.805, 21.515], [7.382, 3.278, 21.707], [0.424, 0.837, 19.388], [0.392, 7.061, 23.098], [2.141, 9.646, 22.0], [3.894, 5.801, 21.518], [2.081, 8.625, 18.354], [3.998, 4.733, 17.841], [2.336, 4.063, 15.807], [7.385, 1.811, 23.098], [9.144, 8.208, 23.529], [6.205, 3.473, 15.917], [0.347, 4.673, 17.906], [1.023, 10.044, 14.363], [5.838, 7.44, 14.743], [3.011, 9.437, 15.206], [7.494, 5.585, 15.714], [0.691, 0.94, 15.98], [7.304, 0.711, 12.238], [7.686, 0.669, 9.413], [3.926, 2.244, 17.724], [0.492, 3.494, 14.042], [5.924, 10.381, 15.272], [3.627, 6.116, 15.93], [7.415, 7.458, 17.752]]}, "structure_after_r2SCAN": {"cell_angstrom": [10.5, 10.5, 29.0], "elements": "Si Si O O O Si O Si Si O O Si O O Si O O O O O O Si O O Si Si Si Si O O O Si O O O O Si O Si O O O O O Si O O O Si O O Si O Si O O Si O O O Si O Si O O O O O Si O Si O O O O Hf O Hf O Hf O O Hf O Hf Hf O O Hf O O O Hf O Hf O Hf O O O Hf O Hf O Hf Hf O Hf O O O O O O O O O O O O Hf O O O O Hf Hf O O Hf O O O Hf Hf Hf O Hf O O Hf O O O O Ag Ag Ag Ag Ag Ag O O Ag Ag O", "tags": "011011000100011110110110101111011001110111111100100100111010000011000100212111112222122221121212211111221112212111212121221212121222212221112211111111111111", "positions_angstrom": [[5.265, 9.789, 6.526], [7.556, 5.765, 9.585], [1.521, 5.864, 13.855], [4.364, 3.748, 6.931], [8.692, 5.398, 10.68], [1.958, 4.309, 14.208], [2.082, 4.79, 7.582], [4.171, 7.804, 8.54], [0.012, 1.104, 7.253], [3.42, 9.718, 12.239], [4.382, 6.175, 8.259], [0.307, 8.926, 6.262], [2.952, 1.602, 7.736], [9.738, 1.4, 13.423], [9.466, 8.508, 11.643], [9.877, 3.349, 11.656], [6.995, 6.264, 13.182], [5.263, 8.869, 7.904], [7.044, 1.476, 14.348], [10.115, 9.947, 11.911], [6.665, 4.502, 9.052], [3.798, 8.265, 11.642], [1.778, 2.922, 9.473], [0.81, 10.486, 6.365], [0.408, 0.326, 13.041], [8.231, 9.89, 6.499], [1.222, 6.526, 12.414], [6.733, 7.293, 12.004], [3.102, 3.957, 13.063], [1.582, 1.158, 12.266], [0.596, 0.721, 8.751], [6.852, 3.059, 14.439], [8.378, 3.621, 13.952], [3.448, 6.298, 5.89], [4.139, 8.991, 5.6], [7.89, 8.497, 12.062], [3.029, 0.701, 11.75], [7.197, 2.353, 10.627], [2.056, 1.378, 9.069], [2.589, 7.292, 12.03], [9.449, 8.285, 10.034], [0.567, 2.281, 17.502], [6.638, 6.803, 10.435], [5.75, 3.524, 13.334], [10.106, 4.616, 10.676], [4.174, 1.715, 12.22], [1.498, 8.148, 5.471], [10.365, 4.466, 9.058], [9.721, 3.018, 13.256], [6.758, 9.815, 5.84], [2.825, 8.132, 7.681], [6.058, 3.283, 9.988], [8.307, 6.558, 8.351], [2.994, 7.885, 6.074], [3.938, 8.213, 10.044], [2.923, 0.577, 10.133], [4.456, 3.316, 12.446], [8.932, 0.849, 6.89], [10.393, 7.462, 12.451], [9.318, 9.075, 5.572], [3.603, 5.219, 7.151], [0.397, 2.699, 7.143], [4.455, 2.186, 7.538], [5.073, 0.924, 6.701], [4.906, 3.893, 10.978], [0.872, 5.448, 11.253], [5.297, 2.321, 8.937], [10.45, 8.149, 7.68], [1.056, 3.74, 8.251], [5.261, 7.984, 12.233], [9.045, 8.014, 8.509], [8.076, 9.159, 7.932], [2.346, 5.868, 23.288], [3.913, 7.501, 17.68], [9.341, 5.868, 23.285], [9.318, 8.711, 18.106], [5.158, 8.772, 15.876], [4.09, 6.121, 19.229], [9.31, 7.278, 19.497], [7.595, 0.897, 19.183], [9.335, 3.058, 23.344], [2.34, 0.617, 23.294], [0.592, 1.909, 22.922], [0.596, 0.656, 21.339], [9.379, 3.475, 18.123], [9.348, 9.747, 21.825], [9.346, 0.619, 23.296], [0.592, 3.382, 21.536], [4.093, 7.157, 22.92], [0.577, 7.555, 17.69], [5.823, 7.292, 19.346], [5.843, 8.307, 23.348], [7.569, 6.153, 19.202], [5.839, 0.617, 23.281], [5.804, 8.757, 17.924], [7.601, 0.65, 21.338], [2.344, 4.495, 21.817], [9.35, 4.752, 19.711], [7.716, 2.303, 17.692], [2.324, 2.061, 19.308], [5.884, 3.459, 17.852], [5.814, 10.007, 19.604], [9.339, 4.493, 21.819], [7.579, 5.904, 21.338], [0.582, 6.126, 19.21], [4.094, 0.958, 19.159], [9.416, 2.028, 19.524], [5.836, 4.497, 21.821], [2.346, 3.06, 23.345], [7.596, 9.998, 17.708], [2.344, 8.31, 23.346], [0.558, 10.01, 17.74], [2.283, 10.028, 19.714], [5.86, 2.024, 19.36], [7.598, 8.628, 21.536], [7.786, 4.823, 17.7], [5.839, 5.865, 23.299], [9.333, 9.991, 19.672], [4.081, 0.648, 21.333], [2.375, 4.743, 19.575], [5.844, 9.739, 21.817], [5.836, 3.058, 23.345], [2.31, 7.278, 19.592], [4.094, 8.624, 21.528], [3.944, 10.024, 17.758], [4.088, 1.908, 22.914], [2.389, 3.555, 17.823], [4.09, 3.372, 21.52], [5.903, 4.746, 19.597], [7.593, 7.157, 22.922], [0.596, 8.628, 21.526], [0.598, 5.905, 21.333], [7.586, 3.378, 21.526], [0.621, 0.918, 19.219], [0.596, 7.161, 22.916], [2.345, 9.746, 21.819], [4.098, 5.901, 21.337], [2.282, 8.703, 18.192], [4.177, 4.81, 17.697], [2.487, 4.118, 15.69], [7.589, 1.911, 22.916], [9.348, 8.307, 23.348], [6.334, 3.689, 15.808], [0.546, 4.755, 17.741], [1.064, 10.015, 14.252], [6.041, 7.415, 14.663], [3.15, 9.55, 15.139], [7.871, 5.724, 15.623], [0.954, 0.968, 15.849], [7.338, 0.784, 12.268], [7.626, 0.576, 9.47], [4.126, 2.325, 17.566], [0.564, 3.505, 13.999], [6.055, 10.416, 15.094], [3.836, 6.154, 15.784], [7.624, 7.532, 17.558]]}, "run_times": ["melt and quench of 2 cells with the learned potential PET-MAD, 64 runs (156 atoms): 2,082 to 5,046 s each on 4 vCPUs (AMD EPYC, Intel Xeon).", "r²SCAN relaxation, 124 runs (156 atoms): 103 to 966 s each on 16 vCPUs (AMD EPYC, Intel Xeon).", "HSE06 single point, 4 runs (156 atoms): 426 to 676 s each on 16 vCPUs (AMD EPYC, Intel Xeon)."]}